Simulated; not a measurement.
{"formula": "KNiF3", "space_group": "Pm-3m", "property": "cell", "units": {"volume": "Å³ per atom", "a": "Å"}, "notes": ["A calculated cell leaves out zero-point and thermal expansion, unless its method names them.", "The starting structure is a measured one from the Crystallography Open Database, with 5 atoms in the primitive cell.", "The ground states with a U are in r²SCAN+U (U = 2.4 eV on Ni) and PBE+U (U = 6.2 eV on Ni).", "Each ground state has the lowest of a few collinear magnetic orders, which needn't be the real crystal's.", "A method without structure_from relaxed the crystal itself. Its time sums all of its runs on this crystal, with any search of magnetic orders. A method with structure_from starts from that ground state, whose runs its time leaves out, and so does one with relaxed_again_from, which then relaxes the crystal by its own method. Runs on elements and free atoms, which many crystals share, are mostly left out too. Machines differ, so like runs' times can differ severalfold. K-points are counted before symmetry."], "calculated": {"the local density approximation": [{"method": "LDA", "program": "our DFT code", "values": {"volume": 11.89, "a": 3.903}, "magnetic_order": "antiferromagnetic", "vCPU_hours": 0.14, "longest_run": "Our DFT code, LDA relaxation (5 atoms, 1,458 k-points, spin-polarised, 5 steps): 13 s on 4 vCPUs (Intel Xeon)"}], "GGAs": [{"method": "AM05", "program": "VASP 6.6.1", "values": {"volume": 12.81, "a": 4.001}, "magnetic_order": "antiferromagnetic"}, {"method": "BLYP", "program": "our DFT code", "values": {"volume": 13.77, "a": 4.098}, "magnetic_order": "antiferromagnetic", "vCPU_hours": 0.073, "longest_run": "Our DFT code, BLYP single point (5 atoms, 9×9×9 k-mesh, spin-polarised): 7 s on 4 vCPUs (Intel Xeon)"}, {"method": "PBE", "program": "our DFT code", "values": {"volume": 13.38, "a": 4.06}, "magnetic_order": "antiferromagnetic", "vCPU_hours": 0.07, "longest_run": "Our DFT code, PBE single point (10 atoms, 128 k-points, spin-polarised, light settings): 7 s on 4 vCPUs (Intel Xeon)"}, {"method": "PBEsol", "program": "our DFT code", "values": {"volume": 12.58, "a": 3.977}, "magnetic_order": "antiferromagnetic", "vCPU_hours": 0.082, "longest_run": "Our DFT code, PBEsol single point (10 atoms, 128 k-points, spin-polarised, light settings): 8 s on 4 vCPUs (Intel Xeon)"}, {"method": "revPBE", "program": "our DFT code", "values": {"volume": 14.03, "a": 4.124}, "magnetic_order": "antiferromagnetic", "vCPU_hours": 0.086, "longest_run": "Our DFT code, revPBE single point (10 atoms, 128 k-points, spin-polarised, light settings): 10 s on 4 vCPUs (Intel Xeon)"}, {"method": "RPBE", "program": "our DFT code", "values": {"volume": 14.24, "a": 4.145}, "magnetic_order": "antiferromagnetic", "vCPU_hours": 0.081, "longest_run": "Our DFT code, RPBE single point with band energies (10 atoms, 7×7×7 k-mesh, bands at 33 k-points, spin-polarised): 8 s on 4 vCPUs (AMD EPYC)"}, {"method": "PBEsol, at 300 K with vibrations, on the crystal relaxed again in that", "program": "Our DFT code; the learned potential PET-OMat", "relaxed_again_from": "r²SCAN+U", "calculation": "quasi-harmonic phonons", "magnetic_order_of_its_ground_state": "antiferromagnetic", "notes": ["Learned potentials only chose its wavevectors and screened its stability."], "values": {"volume": 12.83}, "details": {"volume": "and 12.58 without them"}, "vCPU_hours": 1.9, "longest_run": "Our DFT code, PBEsol single point (30 atoms, 72 k-points, spin-polarised): 44 s on 16 vCPUs (Intel Xeon)"}], "GGAs with dispersion forces": [{"method": "BEEF-vdW", "program": "VASP 6.6.1", "values": {"volume": 13.9, "a": 4.111}, "magnetic_order": "antiferromagnetic"}, {"method": "optB86b-vdW", "program": "VASP 6.6.1", "values": {"volume": 12.86, "a": 4.006}, "magnetic_order": "antiferromagnetic"}, {"method": "optB88-vdW", "program": "VASP 6.6.1", "values": {"volume": 12.99, "a": 4.02}, "magnetic_order": "antiferromagnetic"}, {"method": "PBE+D3", "program": "our DFT code", "values": {"volume": 13.08, "a": 4.029}, "magnetic_order": "antiferromagnetic", "vCPU_hours": 0.081, "longest_run": "Our DFT code, PBE+D3 single point with band energies (10 atoms, 7×7×7 k-mesh, bands at 33 k-points, spin-polarised): 11 s on 4 vCPUs (Intel Xeon)"}, {"method": "rev-vdW-DF2", "program": "VASP 6.6.1", "values": {"volume": 12.92, "a": 4.013}, "magnetic_order": "antiferromagnetic"}, {"method": "revPBE+D3", "program": "our DFT code", "values": {"volume": 13.42, "a": 4.064}, "magnetic_order": "antiferromagnetic", "vCPU_hours": 0.077, "longest_run": "Our DFT code, revPBE+D3 relaxation (10 atoms, 4×4×4 k-mesh, spin-polarised, 6 steps): 10 s on 4 vCPUs (Intel Xeon)"}, {"method": "rVV10", "program": "VASP 6.6.1", "values": {"volume": 13.16, "a": 4.037}, "magnetic_order": "antiferromagnetic"}, {"method": "vdW-DF-cx", "program": "VASP 6.6.1", "values": {"volume": 12.78, "a": 3.998}, "magnetic_order": "antiferromagnetic"}, {"method": "vdW-DF2", "program": "VASP 6.6.1", "values": {"volume": 13.84, "a": 4.105}, "magnetic_order": "antiferromagnetic"}, {"method": "vdW-DF3-opt2", "program": "VASP 6.6.1", "values": {"volume": 12.8, "a": 4}, "magnetic_order": "antiferromagnetic"}], "meta-GGAs": [{"method": "LAK", "program": "VASP 6.6.1", "values": {"volume": 12.99, "a": 4.02}, "magnetic_order": "antiferromagnetic"}, {"method": "MS2", "program": "VASP 6.6.1", "values": {"volume": 12.86, "a": 4.007}, "magnetic_order": "antiferromagnetic"}, {"method": "revTPSS", "program": "VASP 6.6.1", "values": {"volume": 12.97, "a": 4.018}, "magnetic_order": "antiferromagnetic, undecided"}, {"method": "r²SCAN", "program": "our DFT code", "values": {"volume": 12.88, "a": 4.008}, "magnetic_order": "antiferromagnetic", "vCPU_hours": 0.081, "longest_run": "Our DFT code, r²SCAN single point with band energies (10 atoms, 7×7×7 k-mesh, bands at 33 k-points, spin-polarised): 14 s on 4 vCPUs (Intel Xeon)"}, {"method": "r²SCAN", "program": "VASP 6.6.1", "values": {"volume": 12.77, "a": 3.997}, "magnetic_order": "antiferromagnetic"}, {"method": "r²SCAN+D3", "program": "our DFT code", "values": {"volume": 12.63, "a": 3.982}, "magnetic_order": "antiferromagnetic", "vCPU_hours": 0.078, "longest_run": "Our DFT code, r²SCAN+D3 single point with band energies (10 atoms, 7×7×7 k-mesh, bands at 33 k-points, spin-polarised): 8 s on 4 vCPUs (AMD EPYC)"}, {"method": "r²SCAN+D4", "program": "our DFT code", "values": {"volume": 12.8, "a": 4}, "magnetic_order": "antiferromagnetic", "vCPU_hours": 0.087, "longest_run": "Our DFT code, r²SCAN+D4 single point with band energies (10 atoms, 7×7×7 k-mesh, bands at 33 k-points, spin-polarised): 17 s on 4 vCPUs (Intel Xeon)"}, {"method": "r²SCAN+rVV10", "program": "our DFT code", "values": {"volume": 12.58, "a": 3.977}, "magnetic_order": "antiferromagnetic", "vCPU_hours": 0.089, "longest_run": "Our DFT code, r²SCAN+rVV10 single point (10 atoms, 64 k-points, spin-polarised, light settings): 9 s on 4 vCPUs (Intel Xeon)"}], "functionals with a Hubbard U": [{"method": "PBE+U", "program": "our DFT code", "values": {"volume": 13.78, "a": 4.099}, "magnetic_order": "antiferromagnetic", "vCPU_hours": 0.072, "longest_run": "Our DFT code, PBE+U single point with band energies (10 atoms, 7×7×7 k-mesh, bands at 11 k-points, spin-polarised): 10 s on 4 vCPUs (Intel Xeon)"}, {"method": "r²SCAN+U", "program": "our DFT code", "values": {"volume": 12.95, "a": 4.016}, "magnetic_order": "antiferromagnetic", "vCPU_hours": 0.093, "longest_run": "Our DFT code, r²SCAN+U single point with band energies (10 atoms, 7×7×7 k-mesh, bands at 33 k-points, spin-polarised): 12 s on 4 vCPUs (Intel Xeon)"}, {"method": "r²SCAN+U, at 300 K with vibrations", "program": "Our DFT code; the learned potential PET-OMat", "structure_from": "r²SCAN+U", "calculation": "quasi-harmonic phonons", "magnetic_order_of_its_ground_state": "antiferromagnetic", "notes": ["Learned potentials only chose its wavevectors and screened its stability."], "values": {"volume": 13.18}, "details": {"volume": "and 12.95 without them"}, "vCPU_hours": 1.8, "longest_run": "Our DFT code, r²SCAN+U single point (30 atoms, 32 k-points, spin-polarised): 79 s on 16 vCPUs (Intel Xeon)"}], "hybrid functionals": [{"method": "B3LYP", "program": "our DFT code", "values": {"volume": 13.35, "a": 4.057}, "magnetic_order": "antiferromagnetic", "vCPU_hours": 0.47, "longest_run": "Our DFT code, B3LYP single point with band energies (10 atoms, 4×4×4 k-mesh, bands at 1 k-point, spin-polarised): 19 s on 16 vCPUs (AMD EPYC)"}, {"method": "HSE06", "program": "our DFT code", "values": {"volume": 13.1, "a": 4.031}, "magnetic_order": "antiferromagnetic", "vCPU_hours": 0.43, "longest_run": "Our DFT code, HSE06 single point (10 atoms, 3×3×3 k-mesh, spin-polarised): 15 s on 16 vCPUs (AMD EPYC)"}, {"method": "HSE06+D3", "program": "our DFT code", "values": {"volume": 12.74, "a": 3.993}, "magnetic_order": "antiferromagnetic", "vCPU_hours": 0.49, "longest_run": "Our DFT code, HSE06+D3 relaxation (10 atoms, 3×3×3 k-mesh, spin-polarised, 4 steps): 22 s on 16 vCPUs (Intel Xeon)"}, {"method": "HSEsol", "program": "our DFT code", "values": {"volume": 12.5, "a": 3.969}, "magnetic_order": "antiferromagnetic", "vCPU_hours": 0.7, "longest_run": "Our DFT code, HSEsol relaxation (10 atoms, 3×3×3 k-mesh, spin-polarised, 4 steps): 54 s on 16 vCPUs (Intel Xeon)"}, {"method": "PBE0", "program": "our DFT code", "values": {"volume": 13.07, "a": 4.028}, "magnetic_order": "antiferromagnetic", "vCPU_hours": 0.45, "longest_run": "Our DFT code, PBE0 relaxation (10 atoms, 3×3×3 k-mesh, spin-polarised, 4 steps): 18 s on 16 vCPUs (Intel Xeon)"}, {"method": "r²SCAN0", "program": "our DFT code", "values": {"volume": 12.65, "a": 3.984}, "magnetic_order": "antiferromagnetic", "vCPU_hours": 0.51, "longest_run": "Our DFT code, r²SCAN0 relaxation (10 atoms, 3×3×3 k-mesh, spin-polarised, 4 steps): 21 s on 16 vCPUs (Intel Xeon)"}, {"method": "r²SCANh", "program": "our DFT code", "values": {"volume": 12.72, "a": 3.991}, "magnetic_order": "antiferromagnetic", "vCPU_hours": 0.46, "longest_run": "Our DFT code, r²SCANh single point (10 atoms, 3×3×3 k-mesh, spin-polarised): 16 s on 16 vCPUs (AMD EPYC)"}]}, "without_a_value": [{"methods": ["SCAN in VASP"], "why": "Our set-up doesn't run it."}, {"methods": ["OFR2 in VASP"], "why": "Our set-up doesn't run it."}, {"methods": ["AFQMC on the volume"], "why": "Our set-up doesn't run it: As it's set up here, AFQMC walks closed shells at one k-point, so it takes only an insulator without moments, and this crystal isn't one."}]}